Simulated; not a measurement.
{"formula": "ErPdIn", "space_group": "P-62m", "property": "optical response and colour of a metal", "method": {"name": "r²SCAN", "program": "our DFT code", "known_error": "In our tests on 21 metals, its reflectance near 633 nm missed the measured one by 4 percentage points in the median, but by 19 to 28 in copper, TiN and AuAl₂, and in an earlier test by 38 in VN."}, "notes": ["The spectrum is that of independent particles, without local fields or spin–orbit coupling. The free electrons' damping isn't calculated, but taken as 0.1 eV. The transitions between bands are smeared by 0.1 eV, and their lifetimes, which would smooth peaks and dips, are left out.", "A reflectance is a flat surface's at normal incidence, and the colour is that of its mirror reflection in daylight. They and ε are means over polarisations. The film is free-standing and has that mean ε, and the sunlight is AM1.5G. The sphere is far smaller than the wavelength, and a value for a range is a mean over photon energy. The dip is the lowest clear local minimum from 390 to 750 nm, and its place is only rough.", "The lowest plasmon is taken as the first energy at which ε₁ rises through zero with an ε₂ under 2, or under 5 if that zero is sharp. The strongest peak of energy loss can lie far higher. Over 8 eV ε₁ often grazes zero, so the plasmon can be many eV wide, and another zero could have counted. Its energy hasn't been tested against measurement."], "caution": "The crystal's structure or ground state is in some doubt; see the notes after the results.", "values": {"unscreened_plasma_energy_of_free_electrons_eV": 3.93, "least_unscreened_plasma_energy_over_polarisations_eV": 3.08, "polarisation_of_plasmon_and_onset": "along c", "lowest_plasmon_eV": 12.34, "interband_onset_eV": null, "reflectance_percent": {"450 nm": 50, "550 nm": 46, "633 nm": 50, "650 nm": 51}, "permittivity_at_633_nm": {"ε1": -0.77, "ε2": 15}, "dip_in_reflectance": {"wavelength_nm": 560, "reflectance_percent": 46}, "interband_ε2": {"0.5 eV": 32, "0.75 eV": 27, "1 eV": 29, "1.25 eV": 31, "1.5 eV": 19, "2 eV": 14, "3 eV": 11, "5 eV": 7.0}, "plasmonic_quality_−ε1/ε2_at_633_nm": 0.05, "colour_CIELAB": {"L*": 75, "a*": -1, "b*": -2, "C*": 2}, "sunlight_absorbed_by_an_opaque_piece_percent": 44, "daylight_through_a_10_nm_film_percent": 28, "width_of_hyperbolic_range_eV": 0.0, "absorption_of_a_small_sphere_in_water_um2_per_um3": {"400 to 700 nm": 18, "700 to 1350 nm": 6.4}, "mean_interband_ε2_from_800_to_2500_nm": 28}, "structure": {"cell": {"a": 7.653, "c": 3.757}, "sites": [["Er", "3f", 0.4069, 0, 0], ["Pd", "1a", 0, 0, 0], ["Pd", "2d", "1/3", "2/3", 0.5], ["In", "3g", 0.7387, 0, 0.5]], "relaxed_in": "r²SCAN", "starting_structure": "a calculated one from the Materials Project"}, "ground_state": {"method": "r²SCAN", "program": "our DFT code", "energy_above_hull_meV_per_atom": 0, "magnetic_order_without_4f_moments": "none"}, "notes_on_the_results": {"notes": ["Our DFT code found the electrons' ground state again for the spectrum, with its own PAW datasets, at the structure that an earlier build had relaxed. The spectrum's ε₁ includes, at each photon energy, the part from the empty bands above those that are summed, and from the atoms' cores where their datasets allow that.", "The free electrons' plasma energy is 3.93 eV (3.1 across c and 5.2 along c). The plasmon is given for light polarised along c, where the crystal conducts best. That polarisation's ε₁ first rises through zero at 1.65 eV, but with an ε₂ of 14 that is too damped to count as a plasmon. The lowest zero that is sharp, or has little loss, is the plasmon at 12.34 eV.", "Up to 8 eV, the mean ε₂ of the transitions between bands has a local peak of 20 at 2.4 eV. For light polarised along c, the ε₂ of the transitions between bands is already over 1 at 0.3 eV, the lowest energy that is looked at, so no onset is given. A clear window, in which it stays under 1 just above the plasmon, is looked for only where the plasmon lies under 5 eV.", "At 633 nm, by axis, ε is 0.12 + 15i across c and −2.5 + 16i along c. Depending on the polarisation, it reflects 48% across c and 54% along c, a contrast of 5 points by the unrounded values.", "The absorption of a small sphere of it in water has no strong, clear peak between 0.5 and 5 eV, but rises to 73 μm² per μm³ by 5 eV. The sphere's plasmon needs ε₁ near −3.5 and a small ε₂.", "From 0.63 eV to 1.15 eV, ε₁ is negative for one polarisation and positive for another, and that is the widest of several such stretches. But to count as hyperbolic it has to be larger in size than ε₂ in both, and no such range is 0.05 eV wide. Within that stretch it comes nearest at 0.76 eV, where ε is 8.7 + 39i across c and −37 + 15i along c.", "The 4f electrons of Er are held in the core, so their absorption is missing.", "The remaining notes are on the crystal's structure and ground state.", "Learned potentials relaxed some other structures of this formula and put them higher, and DFT didn't calculate them, so one may still be lower.", "Er is calculated as trivalent, with its 4f electrons held in the core, so their moment and levels are left out. For the structure and ground state, its PAW file is pslibrary's, regenerated with an added f projector that was set by agreement with VASP."]}, "run_times": {"this_property": ["Our DFT code, r²SCAN single point with independent-particle optics (9 atoms, 432 k-points, 88 empty bands, k·p interpolation between the k-points): 95 s on 16 vCPUs (Intel Xeon)."]}}